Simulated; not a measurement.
{"formula": "Y3Pd2AgIn3", "space_group": "P-62m", "property": "phonon-limited electrical resistivity", "method": {"name": "Harmonic phonons and their coupling to the electrons by linear response in r²SCAN, without spin–orbit coupling, and then the Boltzmann equation, whose result our own script scales to the converged plasma energy", "program": "dft", "known_error": "In our tests it gave 0.35 to 1.6 times the measured resistivities of 37 compounds, and typically 0.85 times."}, "notes": ["The mesh of phonons stands for a supercell 11 Å wide. The electrons' smearing of 0.4 eV, with which the phonons were calculated, can hide a weak charge-density wave. For the sums over the Fermi surface, the phonons and their coupling were interpolated onto a much denser mesh.", "The resistivity that is given without an axis is the inverse of the conductivity's mean over directions, the mean free path is a mean too, and the plasma energy a root mean square.", "Spin fluctuations are left out, and if they are strong here they would add to the resistivity.", "In our tests on 20 superconductors, λ in r²SCAN was typically 1.5 times the value inferred from experiment."], "caution": "Some of these results are doubtful; see the notes after them.", "structure": {"cell": {"a": 7.822, "c": 3.765}, "sites": [["Y", "3f", 0.4078, 0, 0], ["Pd", "2d", "1/3", "2/3", 0.5], ["Ag", "1a", 0, 0, 0], ["In", "3g", 0.7312, 0, 0.5]], "relaxed_in": "r²SCAN", "starting_structure": "a calculated one from the Open Quantum Materials Database"}, "values": {"resistivity_300K_microohm_cm": 36, "resistivity_by_axis_300K_microohm_cm": {"a": 54, "c": 21}, "resistivity_rise_300K_percent_per_K": 0.35, "resistivity_77K_microohm_cm": 7.0, "resistivity_of_8nm_wire_along_best_of_three_axes_300K_microohm_cm": 26, "current_weighted_mean_free_path_300K_nm": 6.3, "drude_lifetime_300K_fs": 10, "electronic_thermal_conductivity_by_wiedemann_franz_300K_W_per_m_K": 21, "plasma_energy_eV": 3.6, "plasma_energy_by_axis_eV": {"a": 2.8, "c": 4.9}, "root_mean_square_fermi_speed_1e6_m_per_s": 0.45, "states_of_both_spins_at_fermi_level_per_eV_per_atom": 0.56, "electron_phonon_coupling_lambda": 0.38, "transport_electron_phonon_coupling": 0.44, "phonon_energy_below_which_half_of_the_transport_coupling_lies_meV": 12, "phonon_energy_below_which_half_of_the_resistivity_at_77K_lies_meV": 10}, "ground_state": {"method": "r²SCAN", "program": "dft", "energy_above_hull_meV_per_atom": 0, "magnetic_order": "none"}, "notes_on_the_results": {"notes": ["The density of states is averaged over much less than 0.1 eV, and a mean over that range differs from it.", "In μΩ cm, the resistivity is 1207 times the transport coupling, λ_tr, over the square of the plasma energy in eV, times 0.98 for how fully 300 K excites the phonons, and times 0.91 for the rest: the current favours the states that scatter least, and the bands change within kT of the Fermi level. The rise with temperature and the value at 77 K are by Ziman's formula, which at 77 K lay 10 to 80% above the full Boltzmann equation in our tests.", "The wire is a square one along c, the best of three directions at right angles, whose walls scatter every electron diffusely. Wires in other directions may differ: in our two tests on cubic metals, they gave up to 7% more in NiAl, and about twice as much in ReO₃.", "The mean free path isn't scaled to the converged plasma energy, and its convergence with the mesh for the Fermi surface wasn't checked. With an eighth of the points on the mesh for the Fermi surface, the resistivity comes out within 1%, and changes by up to 2% along single directions, and the wire's differs by 3%. The full mesh's density of states is within 3% of the converged one. The phonons' own mesh wasn't refined. At q = (0, 0, 0.5) and q = (0.5, 0, 0.5) in the reciprocal axes of the cell that is given, where a distortion would double the primitive cell, the phonons are merely interpolated, so an instability there could be missed."]}, "run_times": {"this_property": ["r²SCAN single point, 2 runs (9 atoms): 9 s (54 k-points) and 41 s (637 k-points) on 4 vCPUs (Intel Xeon).", "r²SCAN relaxation (9 atoms, 250 k-points, 5 steps): 32 s on 4 vCPUs (Intel Xeon).", "r²SCAN relaxation (9 atoms, 637 k-points, 6 steps): 21 s on 16 vCPUs (Intel Xeon).", "r²SCAN DFPT electron–phonon coupling with its ground state, Boltzmann resistivity and Eliashberg equations (9 atoms, 324 k-points, 12-point q-mesh, 6,144-point fine k- and q-mesh): 15 min on 60 vCPUs (Intel Xeon).", "Together these used 15 vCPU-hours."]}}